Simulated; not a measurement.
{"formula": "MgAgAu14", "space_group": "P4/mmm", "property": "optical response and colour of a metal", "method": {"name": "r²SCAN", "program": "dft", "known_error": "In our tests on 21 metals, its reflectance near 633 nm missed the measured one by 4 percentage points in the median, but by 19 to 28 in copper, TiN and AuAl₂, and in an earlier test by 38 in VN."}, "notes": ["The spectrum is that of independent particles, without local fields or spin–orbit coupling. The free electrons' damping isn't calculated, but taken as 0.1 eV. The transitions between bands are smeared by 0.1 eV, and their lifetimes, which would smooth peaks and dips, are left out.", "A reflectance is a flat surface's at normal incidence, and the colour is that of its mirror reflection in daylight. They and ε are means over polarisations. The film is free-standing and has that mean ε, and the sunlight is AM1.5G. The sphere is far smaller than the wavelength, and a value for a range is a mean over photon energy. The dip is the lowest clear local minimum from 390 to 750 nm, and its place is only rough.", "r²SCAN puts the filled d bands of Au too high, so any transitions from them begin too low, in a true metal by some tenths of an eV.", "The lowest plasmon is taken as the first energy at which ε₁ rises through zero with an ε₂ under 2, or under 5 if that zero is sharp."], "structure": {"cell": {"a": 5.807, "c": 8.278}, "sites": [["Mg", "1a", 0, 0, 0], ["Ag", "1c", 0.5, 0.5, 0], ["Au", "1b", 0, 0, 0.5], ["Au", "1d", 0.5, 0.5, 0.5], ["Au", "2e", 0, 0.5, 0.5], ["Au", "2f", 0, 0.5, 0], ["Au", "8r", 0.2482, 0.2482, 0.2468]], "relaxed_in": "r²SCAN", "starting_structure": "a calculated one from the Alexandria database"}, "values": {"unscreened_plasma_energy_of_free_electrons_eV": 7.45, "least_unscreened_plasma_energy_over_polarisations_eV": 7.38, "polarisation_of_plasmon_and_onset": "none, as they are those of the mean ε", "lowest_plasmon_eV": null, "interband_onset_eV": null, "reflectance_percent": {"450 nm": 42, "550 nm": 67, "633 nm": 90, "650 nm": 91}, "permittivity_at_633_nm": {"ε1": -13, "ε2": 2.7}, "dip_in_reflectance": {"wavelength_nm": 480, "reflectance_percent": 40}, "interband_ε2": {"0.5 eV": 63, "0.75 eV": 22, "1 eV": 10, "1.25 eV": 5.9, "1.5 eV": 3.8, "2 eV": 1.9, "3 eV": 8.6, "5 eV": 4.5}, "plasmonic_quality_−ε1/ε2_at_633_nm": 4.7, "colour_CIELAB": {"L*": 86, "a*": 14, "b*": 26, "C*": 29}, "sunlight_absorbed_by_an_opaque_piece_percent": 20, "daylight_through_a_10_nm_film_percent": 61, "width_of_hyperbolic_range_eV": 0.0, "absorption_of_a_small_sphere_in_water_um2_per_um3": {"400 to 700 nm": 31, "700 to 1350 nm": 1.0}, "mean_interband_ε2_from_800_to_2500_nm": 16}, "ground_state": {"method": "r²SCAN", "program": "dft", "energy_above_hull_meV_per_atom": 5, "magnetic_order": "none"}, "notes_on_the_results": {"notes": ["The free electrons' plasma energy is 7.45 eV (7.5 across c and 7.4 along c). The mean ε₁ first rises through zero at 5.33 eV, but with an ε₂ of 4.2 that is too damped to count as a plasmon. With such a loss a zero counts only if its width is under a fifth of its energy, and this one's width is more than that energy. The mean ε has no plasmon up to 23 eV.", "Up to 8 eV, the mean ε₂ of the transitions between bands has a local peak of 8.9 at 3.1 eV. It is already over 1 at 0.3 eV, the lowest energy that is looked at, so no onset is given.", "Between 0.5 and 5 eV, a small sphere of it in water absorbs with its most prominent peak at 2.29 eV, where its cross-section for each volume is 64 μm² per μm³ and ε is −4.2 + 3.6i for the polarisation that absorbs most. By 5 eV that cross-section has risen further, to 82. The sphere's plasmon needs ε₁ near −3.5 and a small ε₂.", "From 5.31 eV to 5.37 eV, ε₁ is negative for one polarisation and positive for another. But to count as hyperbolic it has to be larger in size than ε₂ in both, and no such range is 0.05 eV wide. Within that stretch it comes nearest at 5.35 eV, where ε is 0.05 + 4.2i across c and −0.04 + 4.2i along c."]}, "run_times": {"this_property": ["r²SCAN single point with independent-particle optics (16 atoms, 216 k-points, 234 bands, k·p interpolation between the k-points): 3.3 min on 4 vCPUs (AMD EPYC)."]}}